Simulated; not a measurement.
{"formula": "Pd5Ga", "space_group": "C2/m", "property": "relaxed structure and formation energy", "method": {"name": "r²SCAN", "program": "dft", "known_error": "On alloys and other crystals with few anions or none in our tests, it missed measured formation enthalpies by 0.05 eV per atom and volumes by 1.5% on average. Its competing phases and elements may have used any of our builds. Put on one zero, their energies agreed within 0.13 meV per atom in nine of ten, but about one magnetic run in fifty ended in another state."}, "notes": ["A learned potential took the relaxation's first steps, and DFT finished it. No distortion of lower symmetry was looked for, except any that an order of spins or orbitals brings, so the crystal may be unstable against one.", "The hull is built from a list of measured and predicted phases of these elements, in the same method. Most of those were relaxed by a learned potential and then loosely by DFT, which in a few left the potential's cell as it was.", "In our tests the cohesive energies of 22 transition metals missed by 0.4 eV per atom on average, and a compound carries its elements' errors in proportion.", "The states at the Fermi level are averaged over about 0.1 eV.", "A label such as Pd1 counts that element's sites, in the structure's order.", "The formation energy is relative to fcc Pd (ferromagnetic in r²SCAN, unlike the real metal; the moments lower that metal by about 10 meV per Pd atom) and α-Ga."], "structure": {"cell": {"a": 8.854, "b": 4.023, "c": 5.463, "beta": 114.4}, "sites": [["Pd", "2a", 0, 0, 0], ["Pd", "4i", 0.32, 0, 0.6745], ["Pd", "4i", 0.3479, 0, 0.1927], ["Ga", "2c", 0, 0, 0.5]], "relaxed_in": "r²SCAN", "before_relaxation": {"source": "a calculated one from the Alexandria database", "space_group": "C2/m", "cell": {"a": 8.821, "b": 3.945, "c": 5.582, "beta": 110.45}, "sites": [["Pd", "2a", 0, 0, 0], ["Pd", "4i", 0.3281, 0, 0.6691], ["Pd", "4i", 0.341, 0, 0.1797], ["Ga", "2c", 0, 0, 0.5]]}}, "values": {"formation_energy_eV_per_atom": -0.327, "energy_above_hull_meV_per_atom": 25, "cohesive_energy_eV_per_atom": 4.22, "band_gap_eV": 0.0, "states_at_fermi_level_per_eV_per_atom": 0.63, "unenhanced_sommerfeld_coefficient_mJ_per_K2_per_mol_of_atoms": 1.48, "density_g_per_cm3": 11.28, "volume_Å3_per_atom": 14.77, "magnetic_order": "none", "dimensions_of_bonding": 3, "is_polar": false, "nearest_neighbours_Å": {"Pd–Ga": 2.59, "Pd–Pd": 2.7}, "neighbours": {"Pd1": "10 Pd (4 at 2.72, 2 at 2.81 and 4 at 2.85 Å) and 2 Ga at 2.73 Å [cuboctahedron]", "Pd2": "3 Ga (1 at 2.59 and 2 at 2.96 Å) and 9 Pd at 2.70 to 2.77 Å [cuboctahedron]", "Pd3": "2 Ga at 2.61 Å and 10 Pd at 2.72 to 2.91 Å", "Ga": "12 Pd at 2.59 to 2.96 Å [cuboctahedron]"}, "lowest_mixture_of_other_formulas": [{"formula": "Pd13Ga5", "space_group": "C2/m", "share_of_atoms": 0.6, "formation_energy_eV_per_atom": -0.558, "structure_is_from": "the Materials Project"}, {"formula": "Pd", "share_of_atoms": 0.4}], "energy_above_that_mixture_meV_per_atom": 8}, "notes_on_the_results": {"notes": ["The crystal lies 25 meV per atom above another structure of this formula, one built by analogy with a form of Pd₅Al, in space group Pnma. That structure has a formation energy of −0.351 eV per atom and 14.7 Å³ per atom, and is listed with 24 atoms in its primitive cell. On its own mesh of k-points, that structure's gap is zero in r²SCAN.", "No lower state came from starting with parallel spins."]}, "run_times": {"relaxation_and_ground_state": ["The learned potential PET-MAD, first guess at the structure, which DFT may not use (6 atoms): 9 s on 4 vCPUs (AMD EPYC).", "r²SCAN single point, 5 runs (6 atoms): from 12 s (108 k-points, spin-polarised) to 27 s (972 k-points) on 4 vCPUs (Intel Xeon), summing to 91 s.", "r²SCAN relaxation (6 atoms, 480 k-points, 7 steps): 10 s on 16 vCPUs (Intel Xeon).", "r²SCAN single point with band energies (6 atoms, 480 k-points, bands at 614 k-points): 18 s on 16 vCPUs (Intel Xeon).", "Together these used 14 vCPU-minutes."]}}